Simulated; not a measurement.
{"property": "hyperfine couplings of a paramagnetic defect, as ESR and ENDOR would see them", "host": "α-Al₂O₃", "formula": "Al2O3", "defect": "Zn on a site of Al next to Zn on a site of Al", "symbol": "Zn_Al–Zn_Al", "charge": -1, "spin_S": "1/2", "method": "Every coupling is calculated by DFT, and not measured, in the plane-wave PAW program VASP 6.6.1 (a patched build), with the tensors as in Szász, Hornos, Marsman and Gali (Phys. Rev. B 88, 075202). Each is under its method's name: the screened hybrid HSE06; DD-PBE0, an unscreened hybrid with a share of 1/ε∞ = 0.322 of exact exchange (with ε∞ from r²SCAN in our DFT code); the meta-GGA r²SCAN; or the GGA PBEsol. With less exact exchange a trapped carrier tends to spread further. The cell has 190 sites, on r²SCAN's lattice from our DFT code, with the Γ point alone, a cutoff of 400 eV and the PAW files Al_GW, O and Zn_GW. The starting structure and the spin came from an earlier search over sites, shapes and spins, in r²SCAN and HSE06 in our DFT code. HSE06 relaxed it at that spin, aiming at forces under 0.05 eV/Å. Each method was then made self-consistent at that one structure and spin, from HSE06's orbitals. The contact term includes VASP's perturbative term for the core's polarisation at O, which VASP finds with a GGA's potential in every method. It leaves out the frozen core's polarisation at Al and Zn. The calculation is scalar-relativistic, with no spin–orbit coupling, and so has no g shift and no orbital term. It has no vibrations either. Nuclear spins, moments and abundances are from EasySpin's table, after Stone (IAEA INDC(NDS)-0658 and 0650). For Zn the quadrupole moment is from Stone's later table (INDC(NDS)-0833).", "lab_check": "For nuclei other than transition-metal guests' own, the method passed its check against 73 measured couplings of 45 centres: HSE06's median error in a coupling's size was 7%, with 65 within 30%. DD-PBE0's was 7%, r²SCAN's 10% and PBEsol's 19%. HSE06's median error in 16 measured quadrupole couplings' sizes was 8%, and 58 of 71 centres had the point group of their source's model. Signs weren't checked, and many of the measured values were read from abstracts or from others' tables. Another 8 measured centres have no finished calculation.", "known_error": "In tests in HSE06 on a few centres, the largest coupling of the atom with the most spin changed by up to 7% in a cell twice as large (5 centres, in SiC, AlN, Si₃N₄ and HfO₂), by up to 3% with a higher cutoff and finer grids (9 centres), and by under 1% when relaxed further (10). In the first two of those tests, weaker couplings changed by up to 11% and 6%. All of those were at the Γ point. For five more centres in smaller cells of InGaZnO₄, In₂O₃ and ZnO, three of them at a mean-value point, the higher cutoff and finer grids changed none by over 4%. In narrower gaps the spin reaches further, and the errors are larger: for Se⁺ in Si, in PBEsol, 512 sites on a mesh changed the nearest Si's coupling by about 20%, and a weaker one by over a factor of two. Each PAW file was tested on a few small radicals or free ions, against all-electron X2C in PySCF in the same functional, with the coupling's operator by our own code. Each isotope below has VASP's error in a for the worst test with s-like spin, and for the worst with pure p or d spin, whose a comes from polarisation alone, where there was such a test. Those errors are percentages of the all-electron HSE06 value, and a positive one lies on the side away from zero. With p or d spin, much of r²SCAN's and PBEsol's difference from HSE06 in a is this error in the core's treatment, so b and the atoms' spins compare the functionals more fairly. The field gradients weren't tested in that way. Quadrupole couplings of B, Zn, Ga, Ge and In may be somewhat off. Searching 61 defects again, with three times the random moves, found a lower state at 7 of their 183 stable charges (4%).", "definitions": "Couplings are for H = S·A·I, with the state's whole spin S, and include the sign of the isotope's magnetic moment. The isotropic part a is the contact term. The axial part b is half of the dipolar principal value of largest size, so an axial tensor has a + 2b along its axis and a − b across it. At g = 2, 28.0 MHz splits a line by 1 mT. Vzz is the electric field gradient's principal value of largest size, and η is |Vxx − Vyy|/|Vzz|. In the methods other than HSE06, b and Vzz are from the principal values whose axes lie nearest to HSE06's. An atom's spin is the net spin, in electrons, of all the space that is nearer to it than to any other atom, so a vacancy's is shared among its neighbours. The parts by angular momentum are those within its PAW sphere, which misses much of a diffuse orbital and can take in some of a neighbour's. Places are in Å from the defect's middle. They and the axes are in the Cartesian frame of the primitive cell below. A small v is a vacancy.", "notes": ["DD-PBE0 gathers the spin more tightly, and has a force of 0.3 eV/Å at this structure. In a host that screens so weakly HSE06 can still spread a hole too far.", "The a of Zn is rough here, as it leaves out the core's polarisation. VASP's term for that is 11% of it in HSE06, 20% of it in r²SCAN and 33% of it in PBEsol.", "The quadrupole coupling of Al may be somewhat too small, through its PAW file."], "structure_in_HSE06": {"in_words": "One Zn lies on a 6-fold site of Al, with 6 O at 1.93 to 2.16 Å. One Zn lies on a 6-fold site of Al, with 6 O at 1.92 to 2.16 Å. Those two atoms are 3.55 Å apart.", "atoms_as_element_x_y_z_spin": ["Zn 0.02 -1.40 -1.09 0.04", "Zn -0.02 1.40 1.09 0.07", "O 0.77 2.98 1.84 0.04", "O 1.79 -1.50 -0.33 0.00", "O -1.02 -2.85 -0.32 0.02", "O 0.98 -0.11 1.82 0.02", "O -1.81 1.25 1.84 0.03", "O -0.86 0.22 -0.40 0.48", "O 0.77 -2.67 -2.60 0.02", "O -0.75 2.70 -0.44 0.13", "O -1.53 -1.37 -2.58 0.08", "O 0.72 -0.04 -2.61 0.02", "O 1.50 1.35 -0.45 0.01"]}, "spin_on_all_atoms_by_element": {"HSE06": {"Al": -0.01, "O": 0.9, "Zn": 0.11}, "DD-PBE0": {"Al": -0.01, "O": 0.92, "Zn": 0.1}, "r²SCAN": {"Al": -0.01, "O": 0.85, "Zn": 0.16}, "PBEsol": {"Al": 0.0, "O": 0.84, "Zn": 0.16}}, "isotopes": {"⁶⁷Zn": {"I": "5/2", "γ/2π_MHz/T": 2.669, "Q_barn": 0.122, "natural_abundance_percent": 4.1, "tests_on_radicals": {"with s-like spin": {"all_electron_a_in_HSE06_MHz": 577, "VASP's_error_percent": {"HSE06": -2, "r²SCAN": -1, "PBEsol": 0}}, "VASP's_error_in_b_in_HSE06_percent": 3}}, "¹⁷O": {"I": "5/2", "γ/2π_MHz/T": -5.774, "Q_barn": -0.0256, "natural_abundance_percent": 0.038, "tests_on_radicals": {"with s-like spin": {"all_electron_a_in_HSE06_MHz": -275, "VASP's_error_percent": {"HSE06": 3, "r²SCAN": 15, "PBEsol": 6}}, "with pure p spin": {"all_electron_a_in_HSE06_MHz": -58.8, "VASP's_error_percent": {"HSE06": 5, "r²SCAN": 69, "PBEsol": 19}}, "VASP's_error_in_b_in_HSE06_percent": 2}}, "²⁷Al": {"I": "5/2", "γ/2π_MHz/T": 11.103, "Q_barn": 0.1466, "natural_abundance_percent": 100.0, "tests_on_radicals": {"with s-like spin": {"all_electron_a_in_HSE06_MHz": 640, "VASP's_error_percent": {"HSE06": -1, "r²SCAN": -5, "PBEsol": 0}}, "with pure p spin": {"all_electron_a_in_HSE06_MHz": -118, "VASP's_error_percent": {"HSE06": 4, "r²SCAN": 11, "PBEsol": -4}}, "VASP's_error_in_b_in_HSE06_percent": 0}}}, "about_the_shells": "No symmetry was imposed on the runs. The approximate point group has those of the crystal's operations that keep the nearby atoms within 0.07 Å (0.2 Å in a flexible network, if its bonds match), and the main spins and their couplings within 15%, in HSE06 or on a mesh if one was run. Spins and tensors are averaged over it, since the supercell and its k-point often have less symmetry than the defect. Where they split like nuclei by more than that, the group found is too low. A shell is the nuclei of one element that lie about as far from the defect's middle and whose principal values match within about 5% of the largest, by symmetry or by chance. Its values are their mean, and its place, neighbours and axis are those of one of them. Only the defect's own atoms, those with the most spin and the most strongly coupled are given, and none that lies nearly as close to the defect's image in the next cell. The values are for one frozen structure, whose spin can be gathered on fewer atoms than ESR finds. A real centre that hops or tunnels between like distortions shows their average, and one on another of the host's sites may differ.", "approximate_point_group": "C1", "shells": [{"nucleus": "⁶⁷Zn", "count": 1, "role": "the defect's own", "place_Å": "-0.02 1.40 1.09", "from_the_nearest_atom_with_the_most_spin_Å": 2.08, "neighbours": "6 O at 1.92 to 2.16 Å", "spin_on_each_atom": {"HSE06": 0.071, "DD-PBE0": 0.064, "r²SCAN": 0.09, "PBEsol": 0.092}, "spin_in_its_sphere_in_HSE06": {"s": -0.01, "p": -0.012, "d": 0.093}, "isotropic_a_MHz": {"HSE06": -41.9, "DD-PBE0": -45.8, "r²SCAN": -31.0, "PBEsol": -18.4}, "axial_b_MHz": {"HSE06": 10.3, "DD-PBE0": 9.92, "r²SCAN": 11.2, "PBEsol": 10.7}, "principal_values_in_HSE06_MHz": [-56.0, -48.4, -21.3], "axis_of_b_in_HSE06": "0.39 0.67 0.62", "quadrupole_coupling_eQVzz/h_MHz": {"HSE06": 16.5, "DD-PBE0": 16.8, "r²SCAN": 16.4, "PBEsol": 15.0}, "η_in_HSE06": 0.32}, {"nucleus": "⁶⁷Zn", "count": 1, "role": "the defect's own", "place_Å": "0.02 -1.40 -1.09", "from_the_nearest_atom_with_the_most_spin_Å": 1.96, "neighbours": "6 O at 1.93 to 2.16 Å", "spin_on_each_atom": {"HSE06": 0.041, "DD-PBE0": 0.034, "r²SCAN": 0.067, "PBEsol": 0.07}, "spin_in_its_sphere_in_HSE06": {"s": -0.007, "d": 0.05}, "isotropic_a_MHz": {"HSE06": -28.4, "DD-PBE0": -28.0, "r²SCAN": -26.6, "PBEsol": -16.5}, "axial_b_MHz": {"HSE06": 6.88, "DD-PBE0": 6.11, "r²SCAN": 9.14, "PBEsol": 9.06}, "principal_values_in_HSE06_MHz": [-36.0, -34.6, -14.6], "axis_of_b_in_HSE06": "-0.51 0.77 0.38", "quadrupole_coupling_eQVzz/h_MHz": {"HSE06": 13.5, "DD-PBE0": 13.0, "r²SCAN": 15.8, "PBEsol": 15.1}, "η_in_HSE06": 0.73}, {"nucleus": "¹⁷O", "count": 1, "role": "the one with the most spin in HSE06", "place_Å": "-0.86 0.22 -0.40", "neighbours": "2 Al at 1.86 to 1.96 Å and 2 Zn at 1.96 to 2.08 Å", "spin_on_each_atom": {"HSE06": 0.479, "DD-PBE0": 0.547, "r²SCAN": 0.359, "PBEsol": 0.309}, "spin_in_its_sphere_in_HSE06": {"s": 0.008, "p": 0.415}, "isotropic_a_MHz": {"HSE06": -33.0, "DD-PBE0": -39.3, "r²SCAN": -49.8, "PBEsol": -15.9}, "core's_part_of_a_in_HSE06_MHz": 66.9, "axial_b_MHz": {"HSE06": -79.1, "DD-PBE0": -89.7, "r²SCAN": -59.8, "PBEsol": -50.3}, "principal_values_in_HSE06_MHz": [-191, 46.4, 45.8], "axis_of_b_in_HSE06": "0.24 0.74 0.63", "quadrupole_coupling_eQVzz/h_MHz": {"HSE06": -10.3, "DD-PBE0": -11.6, "r²SCAN": -7.82, "PBEsol": -6.83}, "η_in_HSE06": 0.42}, {"nucleus": "¹⁷O", "count": 1, "place_Å": "-0.75 2.70 -0.44", "from_the_nearest_atom_with_the_most_spin_Å": 2.48, "neighbours": "3 Al at 1.83 to 1.96 Å and 1 Zn at 2.14 Å", "spin_on_each_atom": {"HSE06": 0.129, "DD-PBE0": 0.119, "r²SCAN": 0.124, "PBEsol": 0.123}, "spin_in_its_sphere_in_HSE06": {"s": 0.004, "p": 0.114}, "isotropic_a_MHz": {"HSE06": -20.3, "DD-PBE0": -21.3, "r²SCAN": -23.8, "PBEsol": -14.5}, "core's_part_of_a_in_HSE06_MHz": 18.4, "axial_b_MHz": {"HSE06": -22.1, "DD-PBE0": -20.7, "r²SCAN": -20.7, "PBEsol": -19.7}, "principal_values_in_HSE06_MHz": [-64.5, 1.82, 1.68], "axis_of_b_in_HSE06": "0.01 0.82 -0.57", "quadrupole_coupling_eQVzz/h_MHz": {"HSE06": 2.16, "DD-PBE0": 2.17, "r²SCAN": 1.92, "PBEsol": 1.87}, "η_in_HSE06": 0.3}, {"nucleus": "¹⁷O", "count": 1, "place_Å": "-1.53 -1.37 -2.58", "from_the_nearest_atom_with_the_most_spin_Å": 2.78, "neighbours": "3 Al at 1.82 to 1.95 Å and 1 Zn at 2.15 Å", "spin_on_each_atom": {"HSE06": 0.076, "DD-PBE0": 0.07, "r²SCAN": 0.076, "PBEsol": 0.076}, "spin_in_its_sphere_in_HSE06": {"s": 0.002, "p": 0.068}, "isotropic_a_MHz": {"HSE06": -10.9, "DD-PBE0": -11.6, "r²SCAN": -12.9, "PBEsol": -7.14}, "core's_part_of_a_in_HSE06_MHz": 11.1, "axial_b_MHz": {"HSE06": -13.4, "DD-PBE0": -12.6, "r²SCAN": -12.9, "PBEsol": -12.4}, "principal_values_in_HSE06_MHz": [-37.6, 2.52, 2.43], "axis_of_b_in_HSE06": "0.43 0.44 0.79", "quadrupole_coupling_eQVzz/h_MHz": {"HSE06": 1.46, "DD-PBE0": 1.39, "r²SCAN": 1.59, "PBEsol": 1.66}, "η_in_HSE06": 0.93}, {"nucleus": "¹⁷O", "count": 1, "place_Å": "0.77 2.98 1.84", "from_the_nearest_atom_with_the_most_spin_Å": 3.91, "neighbours": "3 Al at 1.82 to 1.93 Å and 1 Zn at 1.92 Å", "spin_on_each_atom": {"HSE06": 0.043, "DD-PBE0": 0.034, "r²SCAN": 0.059, "PBEsol": 0.061}, "spin_in_its_sphere_in_HSE06": {"s": 0.002, "p": 0.039}, "isotropic_a_MHz": {"HSE06": -10.2, "DD-PBE0": -9.46, "r²SCAN": -14.0, "PBEsol": -9.36}, "core's_part_of_a_in_HSE06_MHz": 6.31, "axial_b_MHz": {"HSE06": -7.77, "DD-PBE0": -6.19, "r²SCAN": -10.1, "PBEsol": -10.1}, "principal_values_in_HSE06_MHz": [-25.8, -2.5, -2.43], "axis_of_b_in_HSE06": "0.43 0.89 0.14", "quadrupole_coupling_eQVzz/h_MHz": {"HSE06": 2.36, "DD-PBE0": 2.3, "r²SCAN": 2.36, "PBEsol": 2.39}, "η_in_HSE06": 0.58}, {"nucleus": "¹⁷O", "count": 1, "place_Å": "-1.81 1.25 1.84", "from_the_nearest_atom_with_the_most_spin_Å": 2.65, "neighbours": "3 Al at 1.82 to 1.92 Å and 1 Zn at 1.95 Å", "spin_on_each_atom": {"HSE06": 0.028, "DD-PBE0": 0.03, "r²SCAN": 0.023, "PBEsol": 0.021}, "spin_in_its_sphere_in_HSE06": {"s": 0.001, "p": 0.026}, "isotropic_a_MHz": {"HSE06": -3.94, "DD-PBE0": -5.23, "r²SCAN": -4.14, "PBEsol": -2.62}, "core's_part_of_a_in_HSE06_MHz": 4.14, "axial_b_MHz": {"HSE06": -5.34, "DD-PBE0": -5.8, "r²SCAN": -4.41, "PBEsol": -3.79}, "principal_values_in_HSE06_MHz": [-14.6, 1.47, 1.32], "axis_of_b_in_HSE06": "0.76 -0.18 -0.62", "quadrupole_coupling_eQVzz/h_MHz": {"HSE06": 2.36, "DD-PBE0": 2.41, "r²SCAN": 2.17, "PBEsol": 2.13}, "η_in_HSE06": 0.53}, {"nucleus": "²⁷Al", "count": 1, "place_Å": "-2.46 0.02 0.53", "from_the_nearest_atom_with_the_most_spin_Å": 1.86, "neighbours": "6 O at 1.86 to 1.97 Å", "spin_on_each_atom": {"HSE06": -0.004, "DD-PBE0": -0.004, "r²SCAN": -0.003, "PBEsol": -0.001}, "spin_in_its_sphere_in_HSE06": {"s": -0.002, "p": -0.003, "d": -0.001}, "isotropic_a_MHz": {"HSE06": -13.0, "DD-PBE0": -15.0, "r²SCAN": -10.4, "PBEsol": -8.23}, "axial_b_MHz": {"HSE06": 0.68, "DD-PBE0": 0.74, "r²SCAN": 0.5, "PBEsol": 0.51}, "principal_values_in_HSE06_MHz": [-13.8, -13.6, -11.6], "axis_of_b_in_HSE06": "0.88 0.19 -0.43", "quadrupole_coupling_eQVzz/h_MHz": {"HSE06": -1.71, "DD-PBE0": -1.9, "r²SCAN": -1.37, "PBEsol": -1.26}, "η_in_HSE06": 0.47}], "agreement_between_methods": {"about": "Each is against HSE06. The overlap is 1 − Σ|s − s′|/Σ(|s| + |s′|) over all atoms, and is 1 where their spins are the same. The counts and the mean are over the shells above that have a principal value of 5 MHz or more in HSE06, and the mean is of the changes' sizes, in the principal value whose axis lies nearest to that of HSE06's largest.", "DD-PBE0": {"overlap_of_the_atoms'_spins": 0.93, "shells_with_the_same_sign_of_a": "8 of 8", "same_strongest_shell": true, "mean_change_in_the_largest_principal_value_percent": 9}, "r²SCAN": {"overlap_of_the_atoms'_spins": 0.87, "shells_with_the_same_sign_of_a": "8 of 8", "same_strongest_shell": true, "mean_change_in_the_largest_principal_value_percent": 12}, "PBEsol": {"overlap_of_the_atoms'_spins": 0.82, "shells_with_the_same_sign_of_a": "8 of 8", "same_strongest_shell": true, "mean_change_in_the_largest_principal_value_percent": 27}}, "host_crystal": {"space_group": "R-3c", "primitive_cell_Å": ["-4.7596 0.0000 0.0000", "2.3798 -4.1219 0.0000", "-2.3798 1.3740 4.3321"], "supercell_matrix": [[-2, -3, -1], [0, 2, -1], [3, 0, -1]], "nearest_image_Å": 12.7}, "run_times": ["a rough start in PBEsol or PBEsol+U, an HSE06 relaxation, and the couplings in HSE06 and then in the three other methods, in VASP (190 atoms): 5,398 s on 16 vCPUs (AMD EPYC)."]}